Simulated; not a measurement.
{"formula": "MgAl2", "space_group": "I4_1/amd", "property": "a calculation that gave no result", "of": {"calculation": "a search for hops in a learned potential", "settings": {"ion": "Al", "by": "interstitial"}}, "method": {"name": "a search for hops in a learned potential, for the crystal as relaxed in r²SCAN", "program": "UPET 0.3.1, and the DFT code"}, "notes": ["The remaining notes are on the crystal's structure and ground state.", "A real form can lie above another if it is made at high pressure or temperature. DFT can also misrank two forms, as r²SCAN puts rutile above anatase, and hcp Co above bcc."], "caution": "The crystal's structure or ground state is in some doubt; see the notes after the results.", "structure": {"origin_choice": 2, "cell": {"a": 4.142, "c": 24.957}, "sites": [["Mg", "8e", 0, 0.25, 0.2932], ["Al", "8e", 0, 0.25, 0.1255], ["Al", "8e", 0, 0.25, 0.7931]], "relaxed_in": "r²SCAN", "starting_structure": "a calculated one from the Materials Project"}, "ground_state": {"method": "r²SCAN", "program": "dft", "energy_above_hull_meV_per_atom": 35, "magnetic_order": "none"}, "notes_on_the_results": {"notes": ["No barrier is given for interstitial Al in all three directions, since the search in the learned potential failed to reach the saddle of a hop that may decide the barrier, and a second search, in PET-OMat, gave no sound path either. So DFT had no sound path to calculate. The search ran in the learned potential PET-MAD, in a supercell of 108 atoms that repeats every 12.4 Å, with the crystal's lattice held. The interstitial and its saddles were then relaxed again in a cell of 216 atoms (15.3 Å), whose energies are given. The interstitial can rest in several forms. Form A is a pair of Al atoms 2.57 Å apart that share one Al1 site. Form B, which is 0.01 eV lower, is at (0.02, 0.70, 0.12), with 6 Al at 2.59 to 2.66 Å and 6 Mg at 3.21 to 3.57 Å. Energies are counted from the interstitial's lowest form. The interstitial's lowest hops are one from form B to form A, of 1.21 Å along a, with its saddle at 0.01 eV; one from form B to form A, in which 3 atoms move, but not in step, by 4.37, 2.09 and 1.36 Å, at 1.08 eV; one from form B to form B, in which 2 atoms move together, by 4.56 and 2.09 Å, at 1.08 eV; one from form B to form A, in which 3 atoms move together, by 4.56, 2.17 and 1.21 Å, at 1.08 eV; one from form A to form A, in which 4 atoms move, but not in step, by 4.73, 4.70, 1.36 and 1.21 Å, at 1.65 eV in the smaller cell. A saddle that is given only for the smaller cell couldn't be followed into the larger. Of 29 candidate hops, 12 were followed to a saddle, and 7 of those proved to be several hops in a row. The search dropped 3 of the 29 beforehand, for lying over about 5 eV halfway or for sliding to another resting place. As the potential relaxes them, without DFT, the hops that it followed to a saddle cross the crystal in all three directions at 1.08 eV, which is at best an upper limit. That figure doesn't count as a value. As the potential relaxes it, a form of the interstitial has equivalent places 0.6 Å apart, which the search counts as one. No saddle was sought for the step between them, so if the path needs that step, the barrier may be higher. Halfway along, and roughly relaxed by the potential in the smaller cell, one hop whose saddle wasn't reached lies at 0.12 eV. The search broke down there, so that is no result. Its band had its highest image at 1.13 eV when given up, which is no result either. The search was then repeated with PET-OMat as the potential. As the potential relaxes them, without DFT, the hops that it followed to a saddle cross the crystal in all three directions at 0.87 eV, which is at best an upper limit. That figure doesn't count as a value. As the potential relaxes it, a form of the interstitial has equivalent places 0.7 Å apart, which the search counts as one. No saddle was sought for the step between them, so if the path needs that step, the barrier may be higher. Halfway along, and roughly relaxed by the potential in the smaller cell, one hop whose saddle wasn't reached lies at 0.16 eV. The search broke down there, so that is no result. Its band had its highest image at 0.98 eV when given up, which is no result either. Every barrier, place, length and energy here, but the perfect crystal's, comes from structures that the learned potential relaxed and DFT didn't. Fixed settings of the search for hops, unless a run says otherwise: BFGS relaxes the defect's forms to 0.015 eV/Å or for 150 steps, whichever comes first. Each hop is first relaxed halfway along, in up to 5 of the roomiest ways past the atoms in between. Only hops that may bear on a barrier, and a few more, get a band, by one of those ways. Another way gets one only if its middle lies below that band's top, so a lower way can be missed. A band starts with 5 to 9 images between its ends, and has springs of 1 eV/Å² and the improved tangent. FIRE moves it to 0.3 eV/Å or for 25 steps, and then, with its top image climbing and looser limits for the others, to 0.04 eV/Å or for 80 steps. A band that passes a resting place is split there. A top image that hasn't settled is then moved on its own, by BFGS. A hop is given up if its ends relax to other places, if over 0.12 eV/Å is left on its top image, or if an atom jumps over 2.2 Å between images. In a larger cell BFGS relaxes each form and saddle to 0.01 eV/Å or for 110 steps, with a saddle kept from moving along its unstable mode, or along its band if none is found. It counts as lost there if its fastest atom's distance to one of its 4 nearest neighbours changes by over 0.3 Å. Any band still running 120 minutes into the search is stopped, and so is any relaxation at 180 minutes. Fixed settings of the denser bands in PET-MAD: up to 12 hops that still have no saddle, and may decide the easiest path or the barrier that was asked for, get such bands from two starts, and keep the lower. Those have 7 to 35 images between their ends, whatever number the run has set, and springs of 5 eV/Å². FIRE moves them whole for up to 250 steps, and only then do their top images climb, by BFGS. They are given up 220 minutes into the search, and in this potential the search's other two limits on time are 180 minutes longer than usual. In the supercell the potential has 0.01 eV for the saddle that limits its own easiest path, and on the same structures, with no atom moved, a second potential, PET-OMat, has 0.01 eV.", "The remaining notes are on the crystal's structure and ground state.", "The crystal lies 35 meV per atom above another structure of this formula, one from the Materials Project in space group P6_3/mmc."]}, "run_times": {"this_calculation": ["The learned potential PET-MAD, relaxations and nudged elastic bands for an interstitial's hops, then single points of the smaller cell in PET-OMat (109 atoms, at least 12 paths, minima and saddles relaxed again with 217 atoms): 5.1 h on 16 vCPUs (AMD EPYC).", "The learned potential PET-OMat, relaxations and nudged elastic bands for an interstitial's hops, then single points of the smaller cell in PET-MAD (109 atoms, at least 18 paths, minima and saddles relaxed again with 217 atoms): 4.2 h on 16 vCPUs (Intel Xeon).", "Together these used 149 vCPU-hours."]}}